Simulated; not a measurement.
{"formula": "CuMg2GaS4", "space_group": "I-42m", "property": "point defect", "of": {"defect": "Mg on Ga's site"}, "method": {"name": "HSE06 supercell at one k-point, with the atoms held where r²SCAN left them after a search in PBEsol, and corrected for its size", "program": "VASP 6.6.1, with our DFT code for the band gap and the permittivities, and pydefect 0.10.1 for the correction", "known_error": "This sort of defect wasn't checked systematically, but donors' levels deeper than 0.1 eV were 0.3 eV from measured ones on average, and anion vacancies' 0.5 eV; it binds localised holes less deeply than our study in r²SCAN, by up to 2 eV in the widest gaps."}, "notes": ["Charges from +1 to −1 were calculated, in a supercell of 48 atoms whose images lie 10.3 Å apart. There, at one mean-value k-point, away from Γ, VASP relaxed eight defect structures with PBEsol, and then, with r²SCAN, the best at each charge that the defect held. A relaxation stops, often at its first step in the second functional, once it is predicted to gain under 4 meV more in the first or 8 meV in the second, and that gain is counted. One that runs out of steps may have up to 50 meV left. The size correction (after Kumagai and Oba) uses a static permittivity of 7.5 to 7.7 by axis.", "Only the nearest neighbours are listed, so longer bonds may be left out.", "The remaining notes are on the crystal's structure and ground state.", "r²SCAN puts Cu's and Ag's filled d levels too high, so such a compound's gap is typically 0.6 to 1.1 eV too narrow, and can close."], "caution": "Some of these results are doubtful; see the notes after them.", "values": {"host_band_gap_eV": 2.96, "stable_charges": [0, -1], "further_charges_may_be_stable": true, "transition_levels": [{"charges": "0/-1", "above_valence_band_eV": 0.5, "below_conduction_band_eV": 2.46}]}, "structure": {"cell": {"a": 5.494, "c": 10.919}, "sites": [["Cu", "2a", 0, 0, 0], ["Mg", "4d", 0, 0.5, 0.25], ["Ga", "2b", 0, 0, 0.5], ["S", "8i", 0.2464, 0.2464, 0.384]], "relaxed_in": "r²SCAN", "starting_structure": "a calculated one, made by putting other elements into a structure from the Materials Project or the Crystallography Open Database and relaxing it with the learned potential PET-OMat"}, "ground_state": {"method": "r²SCAN", "program": "our DFT code", "energy_above_hull_meV_per_atom": 38, "magnetic_order": "none"}, "notes_on_the_results": {"notes": ["VASP then ran HSE06 on three of the defect's structures and on the perfect cell, with the atoms held. Those are the states that were stable in r²SCAN or might become so, and the hybrid hasn't tested any other charge. The valence-band top is the perfect cell's highest level, moved by r²SCAN's step from its k-point to the true top, and the gap of 3.0 eV is HSE06's by our DFT code.", "As the Fermi level rises through the gap, the defect's charge goes from 0 to −1. (0/−1) lies 0.50 eV above the valence-band top and 2.46 eV below the conduction-band bottom. No positive state was found to be stable in the gap (but no starting structure put a second hole into the first one's distortion).", "Counting from the valence-band top, the study from r²SCAN's energies, in the same gap, has (0/−1) at 0.68 eV. That study's energy at a charge of 0 isn't plain r²SCAN's, whose self-interaction tends to spread a carrier. The trapped hole's energy is taken from its orbital, as calculated in the same structure without that carrier.", "At a charge of −1, it has 4 S at 2.41 Å, where Ga had 4 S at 2.30 Å. At a charge of 0, with one unpaired electron and 60% of the atoms' spin on two Cu, it has 4 S at 2.41 to 2.45 Å, where Ga had 4 S at 2.30 Å.", "With self-interaction taken out, the study in r²SCAN traps a hole 0.68 eV from the valence-band top, at a charge of 0. Methods can differ by half an eV or more on such a carrier, even on one structure.", "HSE06 often makes so wide a gap too narrow, by a few tenths of an eV or, in the widest, by over 2 eV, so levels may lie further from one edge or both than is given, and one just inside the true gap may be missed."]}, "run_times": {"this_property": ["Our DFT code, r²SCAN single point (8 atoms, 75 k-points): 9 s on 4 vCPUs (Intel Xeon Platinum 8124M).", "Our DFT code, HSE06 single point with band energies (8 atoms, 75 k-points, bands at 2 k-points): 36 s on 16 vCPUs (AMD EPYC).", "Our DFT code, r²SCAN single point with band energies (8 atoms, 147 k-points, bands at 4 k-points): 6 s on 4 vCPUs (Intel Xeon 6975P-C).", "Our DFT code, r²SCAN DFPT Γ-point phonons, permittivity and Born charges with their ground state (8 atoms, 5×5×5 k-mesh, further k-points of its own for the field's response): 28 s on 16 vCPUs (AMD EPYC).", "pydefect, finite-size charge corrections, 16 runs: 2 to 3 s each on 4 vCPUs, summing to 39 s.", "Its runs, timed or not, include those on the perfect crystal, and the semilocal search for the defect's structures."]}}